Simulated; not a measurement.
{"formula": "MoTe2", "space_group": "P6_3/mmc", "property": "a dopant's or impurity's charge states, levels and formation energy", "of": {"defect": "Sn on Te's site"}, "series": ["Guests on Te's site in MoTe2 (P6_3/mmc)", "Sn on Te's site in different crystals"], "results": {"r²SCAN+rVV10": {"method": {"name": "r²SCAN+rVV10 supercell at one k-point, searched from several starting structures in PBEsol, corrected for its size, and set against HSE06's band edges, with the energies of the states that are stable or nearly so from a larger supercell of 114 atoms at four k-points", "program": "VASP 6.6.1 for the supercells and the alignment of the band edges, and our DFT code for the host's permittivities, gap in HSE06 and competing phases, with our own scripts for the search, the relaxations and the size correction", "known_error": "As it's run here, against 16 measured levels of s and p elements on a site (12 in Si or Ge), this method was 0.09 eV off on average, or 7% of the gap (34% at worst), where guessing mid-gap is 31% off. That passed our mark. It gave no value for 2 more. The tests of the method as it's run here weren't blind: the calculation, and our rules for which values count, were refined after results on those cases had been seen, though nothing was fitted to them. Formation energies were checked only for 8 interstitial 3d metals in Si, and were 0.43 eV (16%) from measured ones on average, and mostly too low.", "formation_energies": "They are VASP's, all lowered by 0.01 eV, which is our DFT code's difference from it on single points at a charge of 0, each with its own elements. That is because VASP's PAW files here are lighter."}, "values": {"host_band_gap_in_HSE06_eV": 1.19, "stable_charges": [0, -1, -2], "transition_levels": [{"charges": "0/-1", "above_valence_band_eV": 0.61, "below_conduction_band_eV": 0.58}, {"charges": "-1/-2", "above_valence_band_eV": 0.95, "below_conduction_band_eV": 0.24}], "formation_energy_with_fermi_level_at_valence_band_top_eV": {"+2": 2.41, "0": 1.9, "-1": 2.51, "-2": 3.46}, "formation_energy_with_fermi_level_in_mid_gap_eV": 1.9, "growth_for_these_energies": {"favours_the_defect": "most", "chemical_potentials_from_elements_at_0_K_eV": {"Sn": -0.21, "Te": -0.35}, "in_equilibrium_with": ["solid SnTe from the Materials Project", "solid Mo₃Te₄ from the Materials Project"]}, "unpaired_electrons": {"0": 0, "-1": 1, "-2": 0}, "capture_of_a_carrier": {"check_of_the_relaxation_energy": {"method": "r²SCAN+rVV10 in VASP, on its own structures, corrected for each cell's size", "in_the_first_supercell_at_one_k_point_eV": 0.18, "in_114_atoms_with_four_k_points_eV": 0.17}, "charge_before": -1, "captures": "hole", "zero_phonon_line_eV": 0.61, "relaxation_energy_eV": 0.18, "mean_phonon_energy_meV": null, "huang_rhys_factor": null, "classical_barrier_to_nonradiative_capture_eV": 0.25, "emission_peak_if_radiative_eV": 0.43, "emission_width_at_300_K_eV": null}}, "bader_charges": {"method": "Bader's partition of r²SCAN+rVV10's density in our DFT code, on VASP's structures and spins, in units of e. They are usually much smaller than formal charges.", "by_the_cell's_charge": {"0": {"guest": 0.26, "atom_that_it_replaces": -0.34, "nearest_neighbours": [{"element": "Mo", "count": 3, "mean_charge": 0.55, "in_the_perfect_crystal": 0.68}, {"element": "Te", "count": 1, "mean_charge": -0.36, "in_the_perfect_crystal": -0.34}]}, "−1": {"guest": 0.08, "atom_that_it_replaces": -0.34, "nearest_neighbours": [{"element": "Mo", "count": 3, "mean_charge": 0.55, "in_the_perfect_crystal": 0.68}]}, "−2": {"guest": 0.0, "atom_that_it_replaces": -0.34, "nearest_neighbours": [{"element": "Mo", "count": 3, "mean_charge": 0.54, "in_the_perfect_crystal": 0.68}]}}}, "second_code": {"method": "Our DFT code repeated the stable states in r²SCAN+rVV10 as single points on VASP's structures and spins, with its own PAW files and its own energies of the elements. It then searched each for a lower electronic state, with the spin free and the atoms held. The structures, the band edges, any change in a larger supercell and any hydrogen-like estimate are taken from the first calculation, so those aren't checked.", "levels_above_valence_band": {"(0/−1)": {"VASP_eV": 0.61, "dft_eV": 0.63, "difference_as_percent_of_the_gap": 1.8}, "(−1/−2)": {"VASP_eV": 0.95, "dft_eV": 0.96, "difference_as_percent_of_the_gap": 1.2}}, "formation_energy_from_the_elements_in_mid_gap": {"VASP_eV": 2.06, "dft_eV": 2.05, "difference_as_percent": -0.4}, "search_by_charge": {"0": "It found no state more than 0.05 eV lower.", "−1": "It found no state more than 0.05 eV lower.", "−2": "It found no state more than 0.05 eV lower."}}, "g0w0": {"method": "Our DFT code ran G₀W₀ from r²SCAN, without spin–orbit coupling, on the host's own cell, with a k-mesh of 5×5×2, and on the defect's closed shells, with the supercell's 54 sites and one k-point. A closed shell's quasiparticle gives the level with the atoms held, and our own code corrects that for the cell's size, taking its charge as a point. It also adds the change that treating the layers as dielectric slabs makes to r²SCAN+rVV10's level in that cell. VASP's energy of the relaxation that follows is added where an electron leaves, and subtracted where one arrives. A level that takes several electrons at once is the mean of its steps. These levels weren't converged in the cell's size or checked against measurements, and a d or f level can depend strongly on the functional from which G₀W₀ starts.", "host's_gap_eV": 1.09, "levels": {"(0/−1)": {"r²SCAN+rVV10's_level_as_percent_of_HSE06's_gap": 51, "G₀W₀'s_level_above_its_valence_band_eV": 0.57, "as_percent_of_its_gap": 52, "steps": [{"from_charge": 0, "to_charge": -1, "G₀W₀'s_level_with_the_atoms_held_eV": 0.86, "r²SCAN+rVV10's_relaxation_energy_eV": 0.26, "change_in_a_larger_supercell_eV": -0.03}]}, "(−1/−2)": {"r²SCAN+rVV10's_level_as_percent_of_HSE06's_gap": 80, "G₀W₀'s_level_above_its_valence_band_eV": 0.87, "as_percent_of_its_gap": 80, "steps": [{"from_charge": -2, "to_charge": -1, "G₀W₀'s_level_with_the_atoms_held_eV": 0.76, "r²SCAN+rVV10's_relaxation_energy_eV": 0.1, "change_in_a_larger_supercell_eV": 0.01}]}}}}, "HSE06": {"method": {"name": "HSE06 supercell at one k-point, with the atoms relaxed from where r²SCAN+rVV10 left them after a search in PBEsol, and corrected for its size, with r²SCAN+rVV10's changes of energy in a larger supercell of 114 atoms at four k-points", "program": "Our DFT code, after the semilocal runs in VASP 6.6.1, with our own scripts for the search, the relaxations and the size correction", "known_error": "As it's run here, against 18 measured levels of s and p elements on a site (13 in Si or Ge), this method was 0.08 eV off on average, or 9% of the gap (36% at worst), and mostly too high, where guessing mid-gap is 32% off. That passed our mark. The tests of the method as it's run here weren't blind: the calculation, and our rules for which values count, were refined after results on those cases had been seen, though nothing was fitted to them."}, "values": {"host_band_gap_eV": 1.21, "stable_charges": [0, -1, -2], "transition_levels": [{"charges": "0/-1", "above_valence_band_eV": 0.63, "below_conduction_band_eV": 0.58}, {"charges": "-1/-2", "above_valence_band_eV": 0.88, "below_conduction_band_eV": 0.33}], "capture_of_a_carrier": {"check_of_the_relaxation_energy": {"method": "r²SCAN+rVV10 in VASP, on its own structures, corrected for each cell's size", "in_the_first_supercell_at_one_k_point_eV": 0.18, "in_114_atoms_with_four_k_points_eV": 0.17}, "charge_before": -1, "captures": "hole", "zero_phonon_line_eV": 0.63, "relaxation_energy_eV": 0.32, "mean_phonon_energy_meV": 11, "huang_rhys_factor": 30.7, "classical_barrier_to_nonradiative_capture_eV": 0.07, "emission_peak_if_radiative_eV": null, "emission_width_at_300_K_eV": null}}}, "DD-RSH-CAM": {"method": {"name": "DD-RSH-CAM supercell at one k-point, with the atoms relaxed from where r²SCAN+rVV10 left them after a search in PBEsol, and also from where the other hybrid did, and corrected for its size, with r²SCAN+rVV10's changes of energy in a larger supercell of 114 atoms at four k-points", "program": "Our DFT code, after the semilocal runs in VASP 6.6.1, with our own scripts for the search, the relaxations and the size correction", "known_error": "As it's run here, against 16 measured levels of s and p elements on a site (13 in Si or Ge), this method was 0.10 eV off on average, or 10% of the gap (42% at worst), and mostly too high, where guessing mid-gap is 31% off. That passed our mark. It gave no value for 2 more. The tests of the method as it's run here weren't blind: the calculation, and our rules for which values count, were refined after results on those cases had been seen, though nothing was fitted to them."}, "values": {"host_band_gap_eV": 1.14, "stable_charges": [0, -1, -2], "transition_levels": [{"charges": "0/-1", "above_valence_band_eV": 0.62, "below_conduction_band_eV": 0.52}, {"charges": "-1/-2", "above_valence_band_eV": 0.84, "below_conduction_band_eV": 0.3}], "capture_of_a_carrier": {"check_of_the_relaxation_energy": {"method": "r²SCAN+rVV10 in VASP, on its own structures, corrected for each cell's size", "in_the_first_supercell_at_one_k_point_eV": 0.18, "in_114_atoms_with_four_k_points_eV": 0.17}, "charge_before": -1, "captures": "hole", "zero_phonon_line_eV": 0.62, "relaxation_energy_eV": 0.28, "mean_phonon_energy_meV": 10, "huang_rhys_factor": 27.8, "classical_barrier_to_nonradiative_capture_eV": 0.1, "emission_peak_if_radiative_eV": 0.34, "emission_width_at_300_K_eV": 0.29}}}}, "agreement": "The functionals r²SCAN+rVV10, HSE06 and DD-RSH-CAM agree that this defect can turn negative (an acceptor level), and that it is stable at a charge of 0, −1 and −2. A level counts here however deep it is, and needn't dope the crystal. Of the levels that can be compared, (−1/−2) differs most: r²SCAN+rVV10, HSE06 and DD-RSH-CAM put it 80%, 73% and 74% of the way up their gaps, and differ by 7% of the gap. These results aren't independent: the hybrids start from r²SCAN+rVV10's structures and spins, or from each other's, and try no other charge, and r²SCAN+rVV10 takes HSE06's band edges.", "formation_energy_from_the_elements_in_mid_gap": {"about": "The guest comes from its element at 0 K, and any atom that it replaces returns to its own, so no compound limits their chemical potentials. The Fermi level is in the middle of HSE06's gap, and each method has its own lowest charge there. The elements have r²SCAN's structures and magnetic orders in each method, but for weak moments and moves worth under 0.05 eV, and any change that r²SCAN found in a larger supercell is added in each. Unless it's noted otherwise, the r²SCAN and rev-vdW-DF2 values are VASP's, shifted by our DFT code's difference from it on single points in r²SCAN. The HSE06 value comes from the same code and supercells as its levels, with no dispersion forces. The rev-vdW-DF2 value comes from single points in VASP on r²SCAN's structures and spins, at each charge within 0.5 eV of the lowest in r²SCAN. HSE06's and rev-vdW-DF2's formation energies haven't been checked against measurements.", "r²SCAN+rVV10": {"program": "VASP, shifted towards our DFT code", "charge": 0, "energy_eV": 2.05}, "HSE06": {"program": "our DFT code", "charge": 0, "energy_eV": 1.99, "by_charge_with_fermi_level_at_valence_band_top_eV": {"0": 1.99, "−1": 2.62, "−2": 3.5}}, "rev-vdW-DF2": {"program": "VASP, shifted towards our DFT code", "charge": 0, "energy_eV": 1.84}, "agreement": {"on_the_sign": "they agree", "spread_eV": 0.21, "spread_as_percent_of_the_mean_size": 11}}, "explaining_quantities": {"about": "These are for the first supercell, and the charges that came out stable, except those whose energy is only an estimate. Each functional relaxes from the last one's structure, and stops once it's predicted to gain under 8 meV more (16 in r²SCAN, after its first step), so distances may be a few hundredths of an Å off its own minimum, or still the last one's. One k-point can split bonds that should be equal, by as much as 6% for a soft centre in a narrow gap, and so a splitting of that size doesn't show a real distortion. A guest's move off its site may be false too. Orbitals are Kohn–Sham ones at the supercell's one k-point, which misses the band edges, and count from that functional's own valence-band top with no correction for the cell's charge, so they aren't transition levels. The nearest atoms needn't all be bonded.", "host_band_edges_on_r²SCAN+rVV10's_structure_with_the_mean_potentials_aligned": {"r²SCAN+rVV10": {"valence_band_top_eV": 0.0, "conduction_band_bottom_eV": 0.86}, "HSE06": {"valence_band_top_eV": -0.25, "conduction_band_bottom_eV": 0.94}}, "host_static_permittivity_in_r²SCAN_principal_values": [8.9, 20.4, 20.4], "r²SCAN+rVV10": {"moments_and_shares": "within VASP's atomic spheres", "nearest_atoms_of_the_replaced_atom_Å": {"Mo": [2.71, 2.72, 2.72]}, "by_charge": {"0": {"nearest_atoms_Å": {"Mo": [2.73, 2.74, 2.74], "Te": [2.93]}, "guest_off_its_site_Å": 0.28, "largest_move_of_a_host_atom_Å": 0.37, "the_cell's_moment_μB": 0, "highest_filled_orbital": {"eV": -0.1, "percent_on_the_guest": 5}, "lowest_empty_orbital": {"eV": 0.71, "percent_on_the_guest": 21}}, "-1": {"nearest_atoms_Å": {"Mo": [2.76, 2.78, 2.78]}, "guest_off_its_site_Å": 0.05, "largest_move_of_a_host_atom_Å": 0.11, "the_cell's_moment_μB": 1, "moment_on_the_guest_μB": 0.23, "highest_filled_orbital": {"eV": 0.26, "percent_on_the_guest": 15}, "lowest_empty_orbital": {"eV": 0.71, "percent_on_the_guest": 23}}, "-2": {"no_atom_moved_in_this_functional": true, "nearest_atoms_Å": {"Mo": [2.83, 2.85, 2.86], "Te": [3.51, 3.51, 3.52, 3.52, 3.52, 3.52]}, "guest_off_its_site_Å": 0.19, "largest_move_of_a_host_atom_Å": 0.04, "the_cell's_moment_μB": 0, "highest_filled_orbital": {"eV": 0.47, "percent_on_the_guest": 19}, "lowest_empty_orbital": {"eV": 1.12, "percent_on_the_guest": 0}}}}, "HSE06": {"moments_and_shares": "Hirshfeld's and Voronoi's, in our DFT code", "nearest_atoms_of_the_replaced_atom_Å": {"Mo": [2.7, 2.71, 2.71]}, "by_charge": {"0": {"nearest_atoms_Å": {"Mo": [2.71, 2.72, 2.72], "Te": [2.9]}, "guest_off_its_site_Å": 0.3, "largest_move_of_a_host_atom_Å": 0.34, "the_cell's_moment_μB": 0, "highest_filled_orbital": {"eV": -0.13, "percent_on_the_guest": 2}, "lowest_empty_orbital": {"eV": 1.08, "percent_on_the_guest": 27}}, "-1": {"nearest_atoms_Å": {"Mo": [2.74, 2.76, 2.76]}, "guest_off_its_site_Å": 0.03, "largest_move_of_a_host_atom_Å": 0.12, "the_cell's_moment_μB": 1, "moment_on_the_guest_μB": 0.38, "highest_filled_orbital": {"eV": 0.27, "percent_on_the_guest": 21}, "lowest_empty_orbital": {"eV": 1.08, "percent_on_the_guest": 29}}, "-2": {"no_atom_moved_in_this_functional": true, "nearest_atoms_Å": {"Mo": [2.82, 2.83, 2.84], "Te": [3.51, 3.51, 3.52, 3.52, 3.52]}, "guest_off_its_site_Å": 0.19, "largest_move_of_a_host_atom_Å": 0.04, "the_cell's_moment_μB": 0, "highest_filled_orbital": {"eV": 0.51, "percent_on_the_guest": 26}, "lowest_empty_orbital": {"eV": 1.46, "percent_on_the_guest": 0}}}}, "DD-RSH-CAM": {"moments_and_shares": "Hirshfeld's and Voronoi's, in our DFT code", "nearest_atoms_of_the_replaced_atom_Å": {"Mo": [2.7, 2.71, 2.71]}, "by_charge": {"0": {"nearest_atoms_Å": {"Mo": [2.73, 2.73, 2.73], "Te": [2.92]}, "guest_off_its_site_Å": 0.28, "largest_move_of_a_host_atom_Å": 0.35, "the_cell's_moment_μB": 0, "highest_filled_orbital": {"eV": -0.11, "percent_on_the_guest": 3}, "lowest_empty_orbital": {"eV": 1.0, "percent_on_the_guest": 26}}, "-1": {"nearest_atoms_Å": {"Mo": [2.75, 2.77, 2.77]}, "guest_off_its_site_Å": 0.05, "largest_move_of_a_host_atom_Å": 0.12, "the_cell's_moment_μB": 1, "moment_on_the_guest_μB": 0.33, "highest_filled_orbital": {"eV": 0.3, "percent_on_the_guest": 22}, "lowest_empty_orbital": {"eV": 0.97, "percent_on_the_guest": 28}}, "-2": {"no_atom_moved_in_this_functional": true, "nearest_atoms_Å": {"Mo": [2.82, 2.84, 2.84], "Te": [3.51, 3.51, 3.52, 3.52, 3.52, 3.52]}, "guest_off_its_site_Å": 0.19, "largest_move_of_a_host_atom_Å": 0.04, "the_cell's_moment_μB": 0, "highest_filled_orbital": {"eV": 0.5, "percent_on_the_guest": 25}, "lowest_empty_orbital": {"eV": 1.42, "percent_on_the_guest": 0}}}}}, "structure": {"host": {"relaxed_in": "r²SCAN+rVV10", "relaxed_by": "our DFT code", "cell": {"a": 3.542, "c": 14.181}, "sites": [["Mo", "2c", "1/3", "2/3", 0.25], ["Te", "4f", "1/3", "2/3", 0.6235]], "starting_structure": "a measured one from the Crystallography Open Database"}, "defect_in_r²SCAN+rVV10": {"supercell_vectors_Å": [[10.627, 0.0, 0.0], [5.313, 9.203, 0.0], [0.0, 0.0, 14.181]], "the_16_nearest_atoms_from_the_guest_by_charge_Å": {"0": [["Mo", -2.01, -1.16, 1.43], ["Mo", 2.01, -1.18, 1.44], ["Mo", -0.01, 2.33, 1.44], ["Te", 0.0, 0.0, 2.93], ["Te", 3.55, 0.0, -0.42], ["Te", 1.77, 3.07, -0.42], ["Te", -1.8, 3.08, -0.43], ["Te", 1.77, -3.09, -0.43], ["Te", -3.57, -0.01, -0.43], ["Te", -1.79, -3.08, -0.43], ["Mo", -0.01, -3.92, 1.44], ["Mo", -3.41, 1.95, 1.44], ["Mo", 3.41, 1.97, 1.44], ["Te", -0.01, 2.02, -3.78], ["Te", 1.75, -1.02, -3.78], ["Te", -1.76, -1.02, -3.78]], "-1": [["Mo", -1.81, -1.04, 1.81], ["Mo", 1.82, -1.05, 1.81], ["Mo", 0.0, 2.1, 1.81], ["Te", 3.53, 0.0, 0.0], ["Te", 1.76, 3.06, 0.0], ["Te", 0.0, 0.0, 3.53], ["Te", -3.54, 0.0, 0.0], ["Te", -1.77, -3.06, 0.01], ["Te", -1.78, 3.06, 0.01], ["Te", 1.76, -3.07, 0.01], ["Te", -1.76, -1.02, -3.41], ["Te", 0.0, 2.03, -3.41], ["Te", 1.76, -1.02, -3.41], ["Mo", 0.0, -4.09, 1.8], ["Mo", 3.54, 2.05, 1.8], ["Mo", -3.54, 2.04, 1.8]], "-2": [["Mo", -1.75, -1.01, 1.98], ["Mo", 1.78, -1.01, 1.98], ["Mo", 0.0, 2.05, 1.98], ["Te", -3.51, 0.01, 0.17], ["Te", -1.75, -3.04, 0.17], ["Te", 3.52, 0.0, 0.17], ["Te", 1.76, 3.04, 0.18], ["Te", 1.75, -3.05, 0.19], ["Te", -1.76, 3.05, 0.18], ["Te", 0.01, 0.01, 3.74], ["Te", -1.76, -1.02, -3.28], ["Te", 1.78, -1.01, -3.28], ["Te", 0.01, 2.05, -3.28], ["Mo", 0.0, -4.1, 1.97], ["Mo", -3.55, 2.06, 1.96], ["Mo", 3.56, 2.06, 1.96]]}}}, "notes": {"on all the methods": ["Charges from +2 to −2 were calculated, in a supercell of 54 atoms whose images lie 10.6 Å apart. There, at one mean-value k-point, away from Γ, VASP relaxed 67 defect structures with PBEsol, and then, with r²SCAN+rVV10, the best at each charge that the defect held. A relaxation stops, often at its first step in the second functional, once it is predicted to gain under 4 meV more in the first or 8 meV in the second (16 after its first step), and that gain is counted. One that runs out of steps may have up to 50 meV left. The size correction (after Kumagai and Oba) uses a static permittivity of 9 to 20 by axis. That correction takes the crystal as uniform, and served for the search's comparisons of sites, structures and spins in PBEsol and r²SCAN+rVV10, and for relaxation energies. For the formation energies and levels it was then replaced, in each functional and supercell, by a like correction for a Gaussian charge in a stack of dielectric slabs, one for each layer, with 0.5 Å of vacuum between them and the same overall permittivities. That includes a dipole across the nearest gap between layers, whose size was matched to the far atoms' potentials. None of the tests against measurements used the slabs. Of the structures in PBEsol, 36 began from random distortions, at charges of +2, +1, 0, −1 and −2, and two of these came to no usable end. Where PBEsol left other forms near the best there, the lowest few were relaxed in r²SCAN+rVV10 too. Last, eight in PBEsol began from the best structure of a nearby charge. That stage found no clearly lower state that is counted.", "Only the nearest neighbours are listed, so longer bonds may be left out.", "Every value leaves out spin–orbit coupling, which in r²SCAN+rVV10 hardly changes the host's gap.", "The host was relaxed with its symmetry kept. On a coarser k-mesh that both codes took, VASP's gap with the supercell's PAW files differs from our DFT code's in HSE06 by −0.004 eV (−0.3%), and in DD-RSH-CAM by +0.008 eV (+0.7%).", "DD-RSH-CAM's share of exact exchange comes from the electronic permittivity in r²SCAN, and wasn't made self-consistent. Fitted to the screening in the random-phase approximation on r²SCAN's bands, its inverse range is 1.32 Å⁻¹.", "The search can still miss a lower structure. In 91 settled defects of a random sample, twelve further random starting structures at each charge that they held lowered the least energy at some Fermi level by over 0.1 eV in 11, in r²SCAN's first supercell. The median of those falls was 0.4 eV (17% of the gap), and the largest 1.9 eV. Counting unstable charges too, 27 of 424 states fell by over 0.1 eV. This record's values include no such further random structures.", "To scale any error here, 0.1 eV is 8.4% of this crystal's gap in HSE06. The tests and other runs of ours that the methods' notes cite mostly used earlier builds of the programs."], "on r²SCAN+rVV10": ["Aligned by the mean electrostatic potential, HSE06's valence-band top lies 0.25 eV below r²SCAN+rVV10's, and its conduction-band bottom 0.08 eV above r²SCAN+rVV10's, whose gap is 0.86 eV with the supercell's settings. Unless it is said below, a deep level stays put while those edges move, so its depth changes by that edge's shift.", "With r²SCAN+rVV10, VASP also relaxed the states that are stable or nearly so in a larger supercell, of 114 atoms whose images lie 15.4 Å apart, and corrected them likewise. That changed their energies by +0.22 eV at +2, +0.04 eV at +1, +0.03 eV at 0, 0.00 eV at −1 and +0.01 eV at −2. In that cell they and the perfect crystal were last relaxed with four k-points in place of one, which by itself changed their energies by up to 0.01 eV, except that a state with a trapped or a widely spread carrier kept one, and takes that change from a state without it. The results include those changes, while the structures and the relaxation that follows a capture are the first cell's. Any other charge takes the change of the nearest one that was repeated. Counting from the valence-band top, the first cell alone gave (0/−1) at 0.64 eV; (−1/−2) at 0.94 eV.", "No positive state was found to be stable in the gap (though the crossing (+1/0) lies only 0.13 eV inside the valence band).", "At a charge of −2, it has 3 Mo at 2.85 Å, where Te had 3 Mo at 2.72 Å. At a charge of −1, with one unpaired electron and 35% of the atoms' spin on one Sn and one Mo, it has 3 Mo at 2.77 Å, where Te had 3 Mo at 2.72 Å. At a charge of 0, it has 3 Mo at 2.74 Å and 1 Te at 2.93 Å, where Te had 3 Mo at 2.72 Å, and lies 0.3 Å off the site.", "At a charge of −1 the defect can capture a hole from the valence-band top, which frees 0.61 eV. The atoms then move, by 8.1 amu^½ Å in mass-weighted distance, and give 0.18 eV to phonons, so the emission peaks at 0.43 eV. The two states' parabolas cross 0.25 eV up, which is the classical barrier to capture without light. Any error in HSE06's gap passes into these energies. With the atoms held, the captured hole's level lies near its band as the supercell's own run has that, which needn't be at the edge from which these energies count. So it may be mixed with that band's states, which would weaken the forces, and the phonons' energy, the Huang–Rhys factor and any emission's width aren't settled. In our tests of an earlier version of this method in GaN, emission peaks were 0.15 to 0.9 eV too low, or 4 to 26% of its gap.", "Each layer's mean position in its plane was held, since in a supercell one defect can make whole layers slide, as it couldn't in a large crystal. That near the conduction-band bottom, and at so high a charge, (−1/−2) may not lie in the gap at all, given the error of the correction for the cell's size.", "These further numbers aren't settled. At a charge of −1 the search for a trapped hole found one that is bound by 0.57 eV, but only 20% of it lies on its leading atom. The distortion that traps the hole costs 0.07 eV, so that its light would peak at 0.55 eV.", "These numbers aren't settled, and are only for information. With the Fermi level at the valence-band top, the formation energy came out at 2.03 eV at a charge of +1.", "At a charge of +2, where it isn't stable, the last carriers may be the band's own, which only so small a cell holds near the defect.", "The chemical potentials rest on energies at 0 K in r²SCAN+rVV10, by our DFT code, of the elements, the host and any competing phases, each relaxed within its symmetry and searched for lower magnetic states in small cells. Those phases were picked from lists of known and predicted crystals by earlier calculations and learned potentials' estimates, so one may have been missed. Unmeasured cells that seem to be only the host with a little of the guest weren't counted."], "on HSE06": ["Our DFT code then relaxed the perfect cell and six of the defect's structures in HSE06, on the same lattice but without dispersion forces. The perfect cell's atoms moved by up to 0.02 Å, which gained 0.13 eV, and the defect's structures were given the same moves beforehand. The valence-band top and the gap of 1.21 eV are HSE06's by our DFT code for the crystal's own cell, whose atoms were relaxed likewise, but on a k-mesh and with its symmetry kept. That widened the gap by 0.02 eV.", "At each structure's end our DFT code searched for a lower electronic state, with the net spin free. The atoms were held in that search, so it can miss a state that is lower only once they have moved. At a charge of +2 the state that counts is that search's, with opposed moments and no net spin, and lies 0.03 eV below the state with no net spin from which the search began, which is part of its gain on relaxing.", "With r²SCAN+rVV10, VASP also relaxed the states that are stable or nearly so in a larger supercell, of 114 atoms whose images lie 15.4 Å apart, and corrected them likewise. That changed their energies by +0.22 eV at +2, +0.04 eV at +1, +0.03 eV at 0, 0.00 eV at −1 and +0.01 eV at −2. In that cell they and the perfect crystal were last relaxed with four k-points in place of one, which by itself changed their energies by up to 0.01 eV, except that a state with a trapped or a widely spread carrier kept one, and takes that change from a state without it. HSE06 wasn't run in that cell, and its energies at those charges are given the same changes. Any other charge takes the change of the nearest one that was repeated.", "As the Fermi level rises through the gap, the defect's charge goes from 0 to −1, then −2. (0/−1) lies 0.63 eV above the valence-band top and 0.58 eV below the conduction-band bottom. (−1/−2) lies 0.88 eV above the valence-band top and 0.33 eV below the conduction-band bottom. No positive state was found to be stable in the gap (though the crossing (+1/0) lies only 0.12 eV inside the valence band).", "Counting from the valence-band top, the study from r²SCAN+rVV10's energies, in HSE06's gap of 1.19 eV on r²SCAN's structure, has (0/−1) at 0.61 eV; (−1/−2) at 0.95 eV.", "At a charge of −2, it has 3 Mo at 2.83 Å, where Te had 3 Mo at 2.71 Å. At a charge of −1, with one unpaired electron, it has 3 Mo at 2.75 Å, where Te had 3 Mo at 2.71 Å. At a charge of 0, it has 3 Mo at 2.72 Å and 1 Te at 2.90 Å, where Te had 3 Mo at 2.71 Å, and lies 0.3 Å off the site.", "The defect's own relaxation in HSE06 gained 0.08 eV at +2, 0.01 eV at +1, 0.01 eV at 0, 0.01 eV at −1 and 0.00 eV at −2.", "At a charge of −1 the defect can capture a hole from the valence-band top, which frees 0.63 eV. The atoms then move, by 7.9 amu^½ Å in mass-weighted distance, and give 0.32 eV to phonons, so the emission peaks at 0.30 eV. By the forces that set off that motion, the phonons' mean energy is 11 meV, and so the Huang–Rhys factor is 31. That makes the band 0.14 eV wide at half its height in the cold, and 0.31 eV at 300 K. The two states' parabolas cross 0.07 eV up, which is the classical barrier to capture without light. Any error in HSE06's gap passes into these energies. Stiff modes rule the phonons' mean energy, so the Huang–Rhys factor is a lower bound. By these energies so much of what the capture frees goes to phonons that it would hardly give light, so its peak and width are only for information. This hybrid's light, as it's calculated here, wasn't checked against measurement.", "Each layer's mean position in its plane was held, since in a supercell one defect can make whole layers slide, as it couldn't in a large crystal."], "on DD-RSH-CAM": ["Our DFT code then relaxed the perfect cell and seven of the defect's structures in DD-RSH-CAM, on the same lattice but without dispersion forces. The perfect cell's atoms moved by up to 0.02 Å, which gained 0.09 eV, and the defect's structures were given the same moves beforehand. The valence-band top and the gap of 1.14 eV are DD-RSH-CAM's by our DFT code for the crystal's own cell, whose atoms were relaxed likewise, but on a k-mesh and with its symmetry kept. That widened the gap by 0.01 eV. DD-RSH-CAM's share of exact exchange falls from 100% at short range to 6% at long range, which is the inverse of the crystal's electronic permittivity, and is half way between at 0.4 Å. Where a band edge is made of d levels whose shell isn't full, DD-RSH-CAM's gap can be far too wide: by 1 to 3 eV in the monoxides from MnO to NiO (Liu et al., 2020, J. Phys.: Condens. Matter 32, 015502). In our tests it is 0.7 eV too wide in TiO₂, whose shell is empty, and in LiCoO₂, whose cobalt has no moment, it is 6.5 eV where HSE06 gives 4.2.", "At each structure's end our DFT code searched for a lower electronic state, with the net spin free. The atoms were held in that search, so it can miss a state that is lower only once they have moved. At a charge of +2 the state that counts is that search's, with opposed moments and no net spin, and lies 0.05 eV below the state with no net spin from which the search began, which is part of its gain on relaxing.", "At a charge of +1 the defect was also relaxed from the structure and spin that it has in HSE06, which gave no clearly lower state that it holds tightly.", "With r²SCAN+rVV10, VASP also relaxed the states that are stable or nearly so in a larger supercell, of 114 atoms whose images lie 15.4 Å apart, and corrected them likewise. That changed their energies by +0.22 eV at +2, +0.04 eV at +1, +0.03 eV at 0, 0.00 eV at −1 and +0.01 eV at −2. In that cell they and the perfect crystal were last relaxed with four k-points in place of one, which by itself changed their energies by up to 0.01 eV, except that a state with a trapped or a widely spread carrier kept one, and takes that change from a state without it. DD-RSH-CAM wasn't run in that cell, and its energies at those charges are given the same changes. Any other charge takes the change of the nearest one that was repeated.", "As the Fermi level rises through the gap, the defect's charge goes from 0 to −1, then −2. (0/−1) lies 0.62 eV above the valence-band top and 0.52 eV below the conduction-band bottom. (−1/−2) lies 0.84 eV above the valence-band top and 0.30 eV below the conduction-band bottom. No positive state was found to be stable in the gap (though the crossing (+1/0) lies only 0.05 eV inside the valence band).", "Counting from the valence-band top, the study from r²SCAN+rVV10's energies, in HSE06's gap of 1.2 eV, has (0/−1) at 0.61 eV; (−1/−2) at 0.95 eV. That puts (0/−1) 0.58 eV and (−1/−2) 0.24 eV below HSE06's conduction-band bottom.", "At a charge of −2, it has 3 Mo at 2.83 Å, where Te had 3 Mo at 2.71 Å. At a charge of −1, with one unpaired electron and 39% of the atoms' spin on one Sn and two Mo, it has 3 Mo at 2.77 Å, where Te had 3 Mo at 2.71 Å. At a charge of 0, it has 3 Mo at 2.73 Å and 1 Te at 2.92 Å, where Te had 3 Mo at 2.71 Å, and lies 0.3 Å off the site.", "The defect's own relaxation in DD-RSH-CAM gained 0.08 eV at +2, 0.01 eV at +1, 0.01 eV at 0, 0.01 eV at −1 and 0.00 eV at −2.", "At a charge of −1 the defect can capture a hole from the valence-band top, which frees 0.62 eV. The atoms then move, by 8.0 amu^½ Å in mass-weighted distance, and give 0.28 eV to phonons, so the emission peaks at 0.34 eV. By the forces that set off that motion, the phonons' mean energy is 10 meV, and so the Huang–Rhys factor is 28. That makes the band 0.13 eV wide at half its height in the cold, and 0.29 eV at 300 K. The two states' parabolas cross 0.10 eV up, which is the classical barrier to capture without light. Any error in DD-RSH-CAM's gap passes into these energies. Stiff modes rule the phonons' mean energy, so the Huang–Rhys factor is a lower bound. This hybrid's light, as it's calculated here, wasn't checked against measurement.", "Each layer's mean position in its plane was held, since in a supercell one defect can make whole layers slide, as it couldn't in a large crystal.", "The charge −1 is stable by only 0.11 eV, which is within this method's error, so it may not be stable at all."]}, "run_times": ["HSE06 single point, with a search for lower states, in our DFT code, 2 runs (54 atoms): 155 to 388 s each on 8 vCPUs (AMD EPYC).", "HSE06 relaxation, with a search for lower states, in our DFT code, 7 runs (54 atoms): 198 to 2,402 s each on 8 vCPUs (AMD EPYC).", "HSE06 band edges of the host in our DFT code (6 atoms): 5 s on 16 vCPUs (AMD EPYC).", "HSE06 relaxation of the host's own cell in our DFT code (6 atoms): 12 s on 8 vCPUs (AMD EPYC).", "HSE06 band edges of the host in our DFT code (6 atoms): 23 s on 8 vCPUs (Intel Xeon).", "DD-RSH-CAM single point, with a search for lower states, in our DFT code, 2 runs (54 atoms): 169 to 519 s each on 8 vCPUs (AMD EPYC).", "DD-RSH-CAM relaxation, with a search for lower states, in our DFT code, 8 runs (54 atoms): 305 to 2,585 s each on 8 vCPUs (AMD EPYC).", "DD-RSH-CAM band edges of the host in our DFT code (6 atoms): 8 s on 16 vCPUs (AMD EPYC).", "DD-RSH-CAM relaxation of the host's own cell in our DFT code (6 atoms): 12 s on 8 vCPUs (AMD EPYC).", "DD-RSH-CAM band edges of the host in our DFT code (6 atoms): 22 s on 8 vCPUs (Intel Xeon).", "HSE06 single point of a reference in our DFT code, 2 runs (2 to 3 atoms): 12 to 22 s each on 8 vCPUs (AMD EPYC).", "r²SCAN+rVV10 single point, with a search for lower states, in our DFT code, 4 runs (54 atoms): 114 to 200 s each on 8 vCPUs (AMD EPYC).", "r²SCAN+rVV10 single point of a reference in our DFT code, 2 runs (2 to 3 atoms): 5 to 18 s each on 8 vCPUs (Intel Xeon).", "G₀W₀ of the host in our DFT code (6 atoms): 19 s on 16 vCPUs (AMD EPYC).", "G₀W₀ of a doped supercell in our DFT code, 2 runs (54 atoms): 492 to 526 s each on 16 vCPUs (Intel Xeon)."]}